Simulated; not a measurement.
{"material": "amorphous Sc₀.₆La₀.₄O₁.₅ on 4H-SiC", "family": "amorphous insulators on GaN and silicon carbide", "design": {"channel": "4H-SiC", "host": "Sc", "guest": "La", "share": 0.4, "nitrogen": 0}, "what": "one cell of amorphous Sc₀.₆La₀.₄O₁.₅", "formula": "La16Sc24O60", "method": "Quenched from the melt with the learned potential PET-MAD, which also gave the vibrations, and relaxed with its cell in r²SCAN (our DFT code). The gap with vibrations is from one snapshot, so its difference from the gap at rest is noisy. A gap is at Γ. It passes over one filled level for every 20 anions, and up to as many empty ones that are spread over fewer than ten atoms. The optical permittivity is from r²SCAN in VASP.", "check_against_measurements": {"summary": "Barriers for holes were compared with 18 photoemission values from three groups, mostly of simple oxides on GaN. A change of insulator within one group's values was 0.63 eV off, against 1.03 eV for predicting no change, but among the metal oxides alone it was hardly better than predicting no change. Barriers for electrons failed the same check (1.6 eV off, no better than no change), and oxynitrides, the interface's own dipole and the other properties are unchecked.", "properties": {"barrier for holes": {"bar": "missed, with an error in a change of 0.63 eV, where 0.5 was allowed and predicting no change gives 1.03", "least_change_taken_as_resolved": "0.65 eV"}}, "failed": {"barrier for electrons": "an error in a change of 1.63 eV, against a bar of 0.50 and 1.60 for predicting no change"}}, "known_limit": "Against 12 measured cases on GaN and SiC, ten of this method's conduction edges were within about 0.8 eV, as often high as low. MgO's was about 3 eV too low, and that of an oxide of Al and Ti 1.5 eV too high. So a change in the barrier for electrons between insulators was no better than predicting none.", "caveats": ["By our own rule, a cell is partly crystallised if its cations' strongest Bragg peak is over half a perfect crystal's. Glassy ones have 0.15 to 0.4 of it, and some lie between.", "The hybrid's gaps of these glasses can miss those of real films by about 2 eV either way. Silica's is 9.9 eV against a measured 8.9 (Afanas'ev and Stesmans, 2000), and MgO's barriers on GaN are 2.3 eV for holes and 0.1 for electrons, against a measured 1.2 and 2.8 (Supardan and colleagues, 2019)."], "quench_ps": 14.1, "partly_crystallised": false, "density_g_cm3": 4.832, "optical_permittivity_zz": 4.182, "gap_ev": {"r2scan": 4.288, "hse06": 5.346, "dielectric_dependent_pbe0": 5.994, "dielectric_dependent_pbe0_with_vibrations": 5.756}, "cations": {"La": {"anions_around": 6.875, "median_bond_angstrom": 2.462}, "Sc": {"anions_around": 5.625, "median_bond_angstrom": 2.094}}, "largest_force_left_ev_angstrom": 0.04, "structure_from_learned_potential": {"lattice_angstrom": [[11.321, 0.0, 0.0], [0.0, 11.321, 0.0], [0.0, 0.0, 11.321]], "sites_fractional": [["Sc", 0.9693, 0.49, 0.7333], ["Sc", 0.5104, 0.6019, 0.8334], ["O", 0.2869, 0.2801, 0.7414], ["La", 0.1144, 0.28, 0.2173], ["La", 0.9221, 0.9917, 0.718], ["O", 0.1234, 0.0819, 0.7033], ["Sc", 0.7625, 0.318, 0.122], ["La", 0.451, 0.4191, 0.5633], ["O", 0.0933, 0.5616, 0.6075], ["O", 0.2121, 0.4517, 0.3207], ["Sc", 0.687, 0.3782, 0.7476], ["O", 0.0221, 0.3423, 0.4729], ["Sc", 0.0117, 0.5012, 0.0635], ["La", 0.8167, 0.1095, 0.3483], ["O", 0.8436, 0.2836, 0.2703], ["O", 0.4774, 0.8251, 0.416], ["O", 0.5523, 0.274, 0.686], ["Sc", 0.9022, 0.2614, 0.5966], ["O", 0.488, 0.0438, 0.6999], ["O", 0.8298, 0.4432, 0.8491], ["La", 0.7793, 0.4218, 0.3965], ["Sc", 0.2323, 0.6536, 0.6724], ["Sc", 0.1424, 0.1755, 0.8454], ["O", 0.7153, 0.965, 0.6554], ["O", 0.679, 0.4764, 0.1183], ["O", 0.0227, 0.3141, 0.7465], ["O", 0.1528, 0.1776, 0.0314], ["O", 0.2523, 0.8902, 0.3145], ["Sc", 0.4483, 0.3078, 0.2886], ["O", 0.6173, 0.9749, 0.935], ["Sc", 0.6015, 0.1048, 0.0696], ["O", 0.0604, 0.8604, 0.6253], ["La", 0.2677, 0.9388, 0.7015], ["O", 0.3825, 0.2615, 0.4541], ["La", 0.1888, 0.224, 0.5564], ["Sc", 0.2947, 0.7345, 0.3961], ["Sc", 0.4848, 0.7189, 0.5651], ["Sc", 0.2034, 0.8112, 0.1611], ["O", 0.975, 0.1152, 0.8848], ["La", 0.6862, 0.8645, 0.4119], ["O", 0.3009, 0.0767, 0.8673], ["O", 0.4054, 0.5973, 0.4607], ["Sc", 0.5165, 0.392, 0.0384], ["Sc", 0.0735, 0.5056, 0.4146], ["La", 0.2514, 0.4418, 0.8788], ["Sc", 0.8773, 0.2613, 0.8869], ["O", 0.2004, 0.9394, 0.0482], ["O", 0.7877, 0.2104, 0.7297], ["O", 0.449, 0.2346, 0.9724], ["O", 0.8854, 0.6373, 0.0406], ["O", 0.5866, 0.2583, 0.1779], ["O", 0.9298, 0.3427, 0.0465], ["O", 0.2485, 0.0438, 0.5011], ["O", 0.8843, 0.5954, 0.4572], ["O", 0.7288, 0.2211, 0.9818], ["O", 0.0303, 0.8563, 0.2006], ["O", 0.5051, 0.7683, 0.7358], ["Sc", 0.7435, 0.5498, 0.968], ["La", 0.0767, 0.9516, 0.4098], ["O", 0.6087, 0.0576, 0.4395], ["O", 0.1367, 0.6551, 0.093], ["Sc", 0.7575, 0.6052, 0.61], ["O", 0.5715, 0.4282, 0.3868], ["O", 0.9482, 0.1002, 0.533], ["O", 0.3056, 0.7758, 0.5735], ["O", 0.7416, 0.0207, 0.1638], ["Sc", 0.2683, 0.535, 0.1705], ["Sc", 0.9884, 0.7194, 0.5503], ["O", 0.6494, 0.6853, 0.4967], ["O", 0.8189, 0.435, 0.6188], ["O", 0.4286, 0.4509, 0.1887], ["O", 0.0664, 0.537, 0.8755], ["O", 0.3608, 0.5463, 0.7237], ["O", 0.3118, 0.1954, 0.226], ["O", 0.3428, 0.6874, 0.2272], ["O", 0.0186, 0.0999, 0.2719], ["O", 0.8937, 0.8408, 0.4322], ["O", 0.9829, 0.4996, 0.2492], ["La", 0.9189, 0.6985, 0.2598], ["Sc", 0.6408, 0.1291, 0.6032], ["O", 0.7052, 0.7436, 0.2395], ["O", 0.6436, 0.6871, 0.9275], ["O", 0.1119, 0.695, 0.4054], ["O", 0.6013, 0.449, 0.8908], ["La", 0.0426, 0.7404, 0.9149], ["O", 0.7511, 0.2423, 0.4953], ["La", 0.0053, 0.0237, 0.0735], ["La", 0.5385, 0.6103, 0.2835], ["Sc", 0.5891, 0.9196, 0.7726], ["La", 0.405, 0.031, 0.3547], ["O", 0.9028, 0.8872, 0.9322], ["O", 0.8928, 0.6683, 0.7028], ["O", 0.4018, 0.5285, 0.9706], ["O", 0.459, 0.0251, 0.1421], ["La", 0.7303, 0.8422, 0.0434], ["O", 0.2107, 0.7592, 0.8046], ["O", 0.6055, 0.5336, 0.6783], ["Sc", 0.43, 0.1845, 0.8014], ["Sc", 0.3152, 0.0931, 0.0543], ["O", 0.1741, 0.4206, 0.071]]}, "structure_after_r2scan": {"lattice_angstrom": [[11.088, -0.137, 0.234], [-0.137, 11.736, -0.066], [0.234, -0.066, 11.261]], "sites_fractional": [["Sc", 0.9728, 0.4913, 0.7234], ["Sc", 0.5118, 0.6009, 0.8402], ["O", 0.2828, 0.273, 0.7406], ["La", 0.1113, 0.2828, 0.2217], ["La", 0.9222, 0.9961, 0.7215], ["O", 0.1246, 0.0766, 0.7071], ["Sc", 0.7582, 0.3177, 0.121], ["La", 0.4496, 0.4229, 0.5648], ["O", 0.0952, 0.5665, 0.5939], ["O", 0.21, 0.4569, 0.3087], ["Sc", 0.6855, 0.3803, 0.7449], ["O", 0.0238, 0.3444, 0.4636], ["Sc", 0.0091, 0.5033, 0.079], ["La", 0.8161, 0.1104, 0.344], ["O", 0.8524, 0.2751, 0.258], ["O", 0.4715, 0.8281, 0.4348], ["O", 0.5497, 0.2758, 0.6817], ["Sc", 0.9032, 0.2631, 0.5929], ["O", 0.4906, 0.0464, 0.7038], ["O", 0.8313, 0.4453, 0.8415], ["La", 0.7913, 0.4144, 0.3929], ["Sc", 0.2183, 0.647, 0.7005], ["Sc", 0.1462, 0.1699, 0.8477], ["O", 0.7167, 0.971, 0.6494], ["O", 0.6782, 0.471, 0.1202], ["O", 0.0211, 0.3169, 0.7388], ["O", 0.1497, 0.1786, 0.0351], ["O", 0.2577, 0.8829, 0.3159], ["Sc", 0.4434, 0.307, 0.2904], ["O", 0.6264, 0.9703, 0.9335], ["Sc", 0.6167, 0.0975, 0.0681], ["O", 0.055, 0.8664, 0.6186], ["La", 0.267, 0.9355, 0.6931], ["O", 0.3732, 0.272, 0.4582], ["La", 0.184, 0.2158, 0.554], ["Sc", 0.2972, 0.7326, 0.3992], ["Sc", 0.4765, 0.7129, 0.5749], ["Sc", 0.208, 0.8115, 0.162], ["O", 0.9689, 0.1215, 0.8882], ["La", 0.6839, 0.8651, 0.4288], ["O", 0.2991, 0.0757, 0.8685], ["O", 0.4088, 0.5958, 0.4581], ["Sc", 0.5129, 0.3887, 0.0391], ["Sc", 0.0773, 0.5095, 0.4125], ["La", 0.2531, 0.4284, 0.8799], ["Sc", 0.8785, 0.2669, 0.8801], ["O", 0.2084, 0.946, 0.0608], ["O", 0.7824, 0.2159, 0.728], ["O", 0.4273, 0.2517, 0.9655], ["O", 0.8864, 0.6318, 0.0426], ["O", 0.5831, 0.2521, 0.1777], ["O", 0.9215, 0.3585, 0.0343], ["O", 0.2523, 0.0419, 0.4965], ["O", 0.8818, 0.5956, 0.4569], ["O", 0.7223, 0.2259, 0.9781], ["O", 0.0293, 0.853, 0.1958], ["O", 0.5096, 0.769, 0.7426], ["Sc", 0.7454, 0.5434, 0.9689], ["La", 0.0755, 0.952, 0.4074], ["O", 0.6075, 0.0568, 0.4396], ["O", 0.1385, 0.654, 0.0963], ["Sc", 0.7578, 0.6014, 0.6049], ["O", 0.5792, 0.4275, 0.3899], ["O", 0.9594, 0.1074, 0.5344], ["O", 0.2931, 0.7574, 0.5827], ["O", 0.7505, 0.0218, 0.1562], ["Sc", 0.2783, 0.5393, 0.1577], ["Sc", 0.9929, 0.721, 0.5486], ["O", 0.6475, 0.6898, 0.5056], ["O", 0.819, 0.4326, 0.6122], ["O", 0.4302, 0.4463, 0.1932], ["O", 0.0963, 0.554, 0.8389], ["O", 0.3593, 0.551, 0.7312], ["O", 0.3084, 0.1958, 0.2304], ["O", 0.352, 0.685, 0.2274], ["O", 0.0219, 0.0954, 0.2716], ["O", 0.8945, 0.8343, 0.4354], ["O", 0.9709, 0.4971, 0.2538], ["La", 0.9169, 0.6996, 0.2655], ["Sc", 0.6402, 0.1315, 0.6038], ["O", 0.7055, 0.7509, 0.2432], ["O", 0.6443, 0.6775, 0.938], ["O", 0.1104, 0.6944, 0.395], ["O", 0.5984, 0.4503, 0.8917], ["La", 0.0406, 0.739, 0.9259], ["O", 0.7547, 0.2382, 0.4919], ["La", 0.0055, 0.0208, 0.075], ["La", 0.5448, 0.6026, 0.2866], ["Sc", 0.587, 0.9234, 0.771], ["La", 0.4104, 0.0257, 0.3488], ["O", 0.906, 0.8855, 0.933], ["O", 0.8923, 0.6612, 0.6996], ["O", 0.3958, 0.527, 0.9812], ["O", 0.4607, 0.031, 0.1374], ["La", 0.7259, 0.8356, 0.0431], ["O", 0.2044, 0.7797, 0.8095], ["O", 0.6039, 0.5306, 0.6821], ["Sc", 0.4265, 0.1867, 0.7987], ["Sc", 0.3137, 0.0986, 0.0574], ["O", 0.1684, 0.4235, 0.0701]]}, "run_times": ["r²SCAN and HSE06 on the channel's crystal in our DFT code (8 atoms): 8 s on 16 vCPUs (Intel Xeon).", "melt, quench and vibrations of the glass with PET-MAD, 6 runs (100 atoms): 1,692 to 2,012 s each on 4 vCPUs (AMD EPYC).", "r²SCAN relaxation of the glass in our DFT code, 6 runs (100 atoms): 200 to 399 s each on 16 vCPUs (AMD EPYC, Intel Xeon).", "levels of the glass in our DFT code, once with HSE06 and twice with dielectric-dependent PBE0, 6 runs (100 atoms): 235 to 506 s each on 16 vCPUs (AMD EPYC, Intel Xeon).", "melt and quench of the insulator on the channel with PET-MAD, 10 runs (275 atoms): 928 to 2,354 s each on 16 vCPUs (AMD EPYC, Intel Xeon).", "r²SCAN relaxation of the stack in our DFT code, 10 runs (371 atoms): 235 to 701 s each on 16 vCPUs (AMD EPYC, Intel Xeon)."]}